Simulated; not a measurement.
{"material": "amorphous SiO₂/largely crystalline HfO₂ with an oxide layer of 50% Ag and 50% Ge", "family": "dipole layers between amorphous silica and largely crystalline hafnia", "design": {"dopant": "Ag", "codopant": "Ge", "share": 50}, "added_cations_1e14_per_cm2": {"Ag": 3.63, "Ge": 3.63}, "method": "Learned potentials made this structure. NEP89 quenched the two films, and PET-MAD relaxed them, and then, with every mass set to 25 u, melted the middle of the stack at 5000 K, held it at 3200 K for 4.5 ps, cooled it to 1400 K in 9 ps and then to 100 K, and relaxed it. r²SCAN at 500 eV (PAW, Γ point, dipole correction) then relaxed it for up to 12 steps, towards 0.12 eV/Å. Atoms tagged 0 stayed where the potentials put them, and those tagged 2 moved as one body. The undoped stacks' and crystalline oxides' values were calculated beforehand in the DFT code, with the same PAW files. A threshold shift is the vacuum step of a blank, which is the same stack with a layer of HfO₂, less this stack's.", "check_against_measurements": "This method missed its check: for six elements, differences between mean shifts were 0.32 V off, where 0.25 was allowed and predicting no change gives 0.44. That supports a large change's direction, and not its size. The other quantities are unchecked. No measured shift was compared for Ag. No measured shift was compared for Ge.", "limits": "There is no silicon channel, gate metal or fixed charge, and the layer was put at the interface by hand. The potentials have no explicit long-range electrostatics. PET-MAD's energies favour large dipoles more than r²SCAN's do, so it probably exaggerates differences between layers. The slab's free faces can set its gap. The melt's height is fixed by an assumed volume for each oxide, which the added thickness mostly repeats.", "note": "This is one small glass. Its step scatters from glass to glass by 0.6 to 1.2 V, depending on the layer, so only the mean of many is a prediction. A state's shares are as the DFT code divides it among the atoms, and another division would give other shares.", "zero_of_the_shifts": "The blank only adds HfO₂ to HfO₂, which should shift nothing, yet its vacuum step lies 0.26 ± 0.05 V from that of the stack with no layer, for an unknown cause. So the zero of these shifts is unsure by about that much, and those from the blank were mostly more negative than the measured ones.", "threshold_shift_of_all_cells_V": {"mean": -0.768, "standard_error": 0.079, "cells": 123, "mean_from_the_stack_with_no_layer": -0.512}, "r2SCAN": {"vacuum_step_hafnia_less_silica_eV": -1.084, "slab_gap_eV": 2.707, "highest_filled_state_shares": {"O": 0.3, "Si": 0.01, "Hf": 0.0, "Ag": 0.68, "Ge": 0.01}, "lowest_empty_state_shares": {"O": 0.52, "Si": 0.02, "Hf": 0.05, "Ag": 0.28, "Ge": 0.13}, "threshold_shift_V": -0.465, "largest_force_left_eV_per_angstrom": 0.116, "dopants": {"Ag": {"effective_coordination_number": 2.89, "oxygen_bond_angstrom": 2.205, "share_of_its_oxygens_on_Si": 0.44, "share_of_its_oxygens_on_Hf": 0.22}, "Ge": {"effective_coordination_number": 3.91, "oxygen_bond_angstrom": 1.75, "share_of_its_oxygens_on_Si": 0.14, "share_of_its_oxygens_on_Hf": 0.64}}, "Si_O_Si_bridges": 45, "oxygens_on_one_Si": 6, "O_O_bonds": 0}, "structure_from_the_learned_potentials": {"cell_angstrom": [10.5, 10.5, 29.0], "elements": "O O Si O O O O O O O Si O O O Si Si O O Si Si O O Si Si O O Si O Si Si O Si Si Si Si Si O Si Si O Si O Si O O O O O Si O O O O O O Si O O O O O O O Si O O Si O O O O O Hf O O Hf O O O O O Hf Hf Hf O Hf O O O O Hf O O O Hf O O Hf Hf O O O O O O O Hf O O O Hf Hf Hf O O O O O O O O Hf O O O Hf Hf Hf O Hf O Hf O O Hf O O O O Hf Hf Hf O O O Ag O Ge O O O Ag Ag O Ge O O Ge O O Ag Ge", "tags": "010111010010110100001001011111000111000000000101000011110111110111111000211212212211112222212211112211211212211121122121221121121222211211221221111111111111111111", "positions_angstrom": [[8.918, 8.432, 8.444], [3.077, 0.116, 12.323], [9.775, 1.052, 7.211], [7.763, 10.186, 10.224], [9.754, 8.563, 10.804], [5.426, 0.783, 11.111], [4.837, 8.443, 8.042], [7.183, 5.47, 14.256], [6.283, 1.078, 8.658], [0.777, 1.049, 6.624], [6.205, 6.765, 14.433], [5.702, 6.305, 5.614], [0.744, 0.324, 11.075], [5.005, 6.744, 10.098], [7.134, 6.383, 6.486], [1.464, 10.31, 12.412], [3.78, 4.45, 5.359], [2.109, 9.531, 5.499], [1.842, 8.138, 6.34], [5.511, 2.351, 8.013], [5.734, 6.806, 12.836], [2.535, 3.349, 7.313], [4.111, 5.93, 6.01], [8.724, 3.396, 10.497], [6.579, 3.515, 7.79], [1.265, 8.683, 12.442], [0.438, 1.458, 9.999], [1.206, 6.697, 10.635], [0.304, 7.662, 11.592], [8.387, 8.703, 9.977], [4.159, 5.885, 7.634], [8.142, 3.76, 7.512], [2.794, 3.078, 8.882], [9.915, 5.094, 12.624], [1.969, 5.303, 11.089], [8.401, 5.054, 15.196], [8.94, 2.442, 6.911], [2.239, 0.499, 6.197], [9.228, 8.556, 6.854], [8.087, 7.658, 6.084], [5.133, 6.892, 8.477], [8.111, 5.044, 6.487], [3.501, 2.99, 6.048], [4.367, 2.756, 9.082], [4.866, 2.257, 6.538], [2.351, 4.37, 9.806], [2.849, 6.98, 5.691], [7.514, 2.32, 10.664], [3.508, 9.333, 8.372], [3.264, 0.193, 7.478], [6.653, 6.576, 8.029], [2.259, 8.384, 7.909], [7.276, 7.729, 10.696], [9.961, 6.713, 12.604], [1.509, 0.101, 16.203], [4.246, 10.184, 11.271], [0.204, 7.961, 6.397], [3.22, 5.668, 12.025], [10.142, 2.656, 10.699], [5.009, 8.851, 11.728], [7.002, 8.102, 14.878], [0.726, 0.537, 13.659], [8.663, 4.085, 9.023], [6.771, 0.953, 10.206], [3.479, 9.816, 9.892], [8.718, 4.507, 11.684], [5.792, 7.482, 11.348], [1.863, 1.876, 9.39], [0.851, 4.56, 12.083], [9.102, 10.183, 6.602], [2.8, 1.732, 5.266], [9.939, 0.973, 8.831], [10.42, 7.897, 23.307], [5.197, 9.697, 19.928], [8.742, 4.974, 20.12], [6.919, 2.649, 23.31], [1.779, 5.034, 20.047], [1.672, 3.942, 23.682], [3.42, 1.174, 21.92], [5.099, 5.026, 19.907], [10.418, 9.148, 21.724], [3.42, 2.647, 23.308], [1.674, 1.009, 18.44], [10.262, 8.872, 19.611], [10.485, 10.338, 18.282], [8.603, 6.21, 18.528], [8.67, 1.503, 23.734], [3.42, 6.424, 21.922], [6.921, 6.424, 21.922], [8.668, 9.192, 23.682], [8.67, 5.311, 22.209], [8.731, 2.504, 19.67], [10.421, 6.426, 21.918], [1.669, 1.501, 23.732], [8.369, 8.4, 16.31], [3.863, 7.196, 18.617], [9.371, 1.167, 16.001], [0.012, 3.681, 19.611], [3.42, 7.898, 23.309], [5.169, 1.501, 23.733], [1.785, 10.276, 20.094], [8.563, 7.695, 20.028], [10.419, 1.175, 21.921], [1.802, 7.55, 16.725], [5.212, 6.439, 15.716], [5.17, 6.751, 23.734], [5.291, 5.987, 17.721], [6.919, 9.147, 21.725], [10.419, 3.898, 21.727], [6.082, 1.766, 14.955], [7.061, 9.031, 19.488], [8.869, 1.118, 18.125], [6.921, 7.896, 23.309], [9.771, 9.07, 15.136], [10.491, 5.221, 18.189], [5.166, 3.942, 23.682], [8.666, 3.944, 23.684], [5.249, 3.883, 16.602], [6.92, 1.174, 21.922], [5.177, 2.457, 19.9], [8.672, 6.751, 23.734], [5.17, 0.061, 22.209], [8.592, 10.338, 20.009], [1.746, 2.465, 19.912], [3.419, 3.898, 21.724], [3.551, 3.555, 19.696], [6.861, 3.471, 19.624], [1.668, 0.062, 22.206], [3.252, 4.836, 17.772], [5.169, 5.312, 22.21], [5.169, 9.192, 23.682], [8.668, 0.063, 22.209], [6.919, 3.896, 21.726], [1.481, 7.755, 19.631], [3.367, 8.86, 19.644], [1.668, 9.192, 23.68], [2.521, 3.273, 15.291], [6.752, 7.442, 18.132], [3.42, 9.146, 21.725], [10.42, 2.648, 23.31], [1.762, 6.296, 18.301], [1.669, 5.312, 22.21], [1.668, 6.751, 23.734], [3.086, 9.861, 17.91], [0.135, 2.36, 17.994], [0.272, 3.085, 15.67], [7.718, 9.848, 17.638], [3.54, 3.433, 16.627], [3.284, 2.236, 17.864], [9.697, 7.854, 17.87], [7.008, 4.91, 18.172], [4.905, 0.091, 15.014], [3.22, 7.342, 13.572], [7.037, 2.119, 17.83], [6.618, 2.719, 16.226], [8.088, 3.656, 15.926], [8.617, 6.249, 16.282], [2.52, 9.096, 16.382], [3.563, 8.984, 15.033], [9.689, 4.727, 14.211], [3.062, 4.46, 13.694], [0.019, 0.126, 15.223]]}, "structure_after_r2SCAN": {"cell_angstrom": [10.5, 10.5, 29.0], "elements": "O O Si O O O O O O O Si O O O Si Si O O Si Si O O Si Si O O Si O Si Si O Si Si Si Si Si O Si Si O Si O Si O O O O O Si O O O O O O Si O O O O O O O Si O O Si O O O O O Hf O O Hf O O O O O Hf Hf Hf O Hf O O O O Hf O O O Hf O O Hf Hf O O O O O O O Hf O O O Hf Hf Hf O O O O O O O O Hf O O O Hf Hf Hf O Hf O Hf O O Hf O O O O Hf Hf Hf O O O Ag O Ge O O O Ag Ag O Ge O O Ge O O Ag Ge", "tags": "010111010010110100001001011111000111000000000101000011110111110111111000211212212211112222212211112211211212211121122121221121121222211211221221111111111111111111", "positions_angstrom": [[8.918, 8.432, 8.444], [3.187, 0.048, 12.307], [9.775, 1.052, 7.211], [7.838, 10.176, 10.215], [9.819, 8.49, 10.8], [5.502, 0.679, 11.116], [4.837, 8.443, 8.042], [7.455, 5.009, 14.045], [6.283, 1.078, 8.658], [0.777, 1.049, 6.624], [6.514, 6.326, 14.294], [5.702, 6.305, 5.614], [0.83, 0.248, 11.019], [5.047, 6.705, 10.088], [7.134, 6.383, 6.486], [1.589, 10.228, 12.332], [3.78, 4.45, 5.359], [2.109, 9.531, 5.499], [1.842, 8.138, 6.34], [5.511, 2.351, 8.013], [5.962, 6.564, 12.746], [2.535, 3.349, 7.313], [4.111, 5.93, 6.01], [8.73, 3.359, 10.476], [6.579, 3.515, 7.79], [1.386, 8.615, 12.386], [0.446, 1.418, 10.007], [1.358, 6.704, 10.593], [0.408, 7.607, 11.562], [8.448, 8.685, 9.985], [4.159, 5.885, 7.634], [8.142, 3.76, 7.512], [2.794, 3.078, 8.882], [10.074, 4.982, 12.479], [2.079, 5.277, 10.977], [8.69, 4.549, 14.956], [8.94, 2.442, 6.911], [2.239, 0.499, 6.197], [9.228, 8.556, 6.854], [8.087, 7.658, 6.084], [5.133, 6.892, 8.477], [8.111, 5.044, 6.487], [3.501, 2.99, 6.048], [4.367, 2.756, 9.082], [4.866, 2.257, 6.538], [2.39, 4.445, 9.638], [2.849, 6.98, 5.691], [7.5, 2.315, 10.648], [3.508, 9.333, 8.372], [3.264, 0.193, 7.478], [6.653, 6.576, 8.029], [2.259, 8.384, 7.909], [7.344, 7.694, 10.663], [10.129, 6.599, 12.567], [1.95, -0.511, 15.953], [4.346, 10.066, 11.28], [0.204, 7.961, 6.397], [3.372, 5.438, 11.9], [10.102, 2.553, 10.749], [5.087, 8.721, 11.764], [7.388, 7.602, 14.76], [0.87, 0.407, 13.608], [8.663, 4.085, 9.023], [6.814, 0.92, 10.192], [3.54, 9.755, 9.907], [8.788, 4.524, 11.594], [5.892, 7.374, 11.333], [1.859, 1.905, 9.423], [0.965, 4.464, 11.859], [9.102, 10.183, 6.602], [2.8, 1.732, 5.266], [9.939, 0.973, 8.831], [10.974, 7.127, 23.058], [5.723, 9.005, 19.714], [9.294, 4.273, 19.862], [7.473, 1.879, 23.061], [2.317, 4.321, 19.782], [2.226, 3.172, 23.432], [3.973, 0.404, 21.671], [5.64, 4.308, 19.668], [10.972, 8.378, 21.475], [3.973, 1.877, 23.058], [2.192, 0.339, 18.196], [10.798, 8.18, 19.354], [11.003, 9.675, 18.049], [9.122, 5.54, 18.288], [9.224, 0.733, 23.485], [3.973, 5.654, 21.673], [7.474, 5.654, 21.672], [9.222, 8.422, 23.433], [9.224, 4.541, 21.96], [9.254, 1.816, 19.476], [10.974, 5.656, 21.669], [2.222, 0.731, 23.483], [8.831, 7.811, 16.116], [4.365, 6.492, 18.424], [9.728, 0.589, 15.911], [0.544, 3.006, 19.356], [3.974, 7.128, 23.06], [5.723, 0.731, 23.484], [2.32, 9.567, 19.845], [9.116, 6.986, 19.795], [10.973, 0.405, 21.672], [2.302, 6.904, 16.484], [5.585, 5.908, 15.584], [5.724, 5.981, 23.485], [5.798, 5.317, 17.522], [7.472, 8.377, 21.476], [10.972, 3.128, 21.478], [6.754, 1.01, 14.695], [7.581, 8.321, 19.283], [9.364, 0.442, 17.965], [7.475, 7.126, 23.06], [10.207, 8.537, 14.935], [11.016, 4.565, 17.926], [5.719, 3.172, 23.433], [9.22, 3.174, 23.435], [5.757, 3.191, 16.283], [7.474, 0.404, 21.673], [5.701, 1.751, 19.597], [9.226, 5.981, 23.485], [5.723, -0.709, 21.96], [9.141, 9.616, 19.796], [2.291, 1.758, 19.673], [3.973, 3.128, 21.475], [4.072, 2.84, 19.426], [7.38, 2.785, 19.362], [2.222, -0.708, 21.957], [3.795, 4.153, 17.524], [5.723, 4.542, 21.96], [5.722, 8.422, 23.433], [9.222, -0.707, 21.96], [7.473, 3.126, 21.477], [2.007, 7.06, 19.366], [3.89, 8.184, 19.39], [2.221, 8.422, 23.431], [2.937, 2.744, 15.041], [7.233, 6.77, 17.964], [3.973, 8.376, 21.475], [10.973, 1.878, 23.061], [2.303, 5.615, 18.04], [2.222, 4.542, 21.96], [2.222, 5.981, 23.485], [3.583, 9.193, 17.652], [0.657, 1.703, 17.767], [0.644, 2.64, 15.472], [8.196, 9.195, 17.471], [4.036, 2.778, 16.328], [3.771, 1.564, 17.552], [10.195, 7.206, 17.616], [7.529, 4.238, 17.931], [5.423, -0.524, 14.757], [3.375, 6.939, 13.421], [7.585, 1.506, 17.577], [7.15, 2.044, 15.953], [8.521, 3.086, 15.58], [8.958, 5.677, 16.086], [2.955, 8.478, 16.137], [4.003, 8.442, 14.796], [10.003, 4.4, 13.994], [3.31, 4.063, 13.482], [0.387, -0.386, 15.098]]}, "run_times": ["melt and quench of 2 cells with the learned potential PET-MAD, 64 runs (162 atoms): 2,078 to 6,622 s each on 4 vCPUs (AMD EPYC, Intel Xeon).", "r²SCAN relaxation, 127 runs (162 atoms): 109 to 910 s each on 16 vCPUs (AMD EPYC, Intel Xeon).", "HSE06 single point, 3 runs (162 atoms): 580 to 706 s each on 16 vCPUs (AMD EPYC)."]}